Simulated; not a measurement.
{"formula": "Ti2AuGa", "space_group": "P4/mmm", "property": "Mössbauer parameters", "of": {"nucleus": "197Au"}, "method": {"name": "r²SCAN", "program": "dft", "known_error": "Those of linear gold(I) were 11 to 38% too small, and those of square-planar gold(III) up to 1.9 mm/s off, most of all where the measured one is near zero. These runs use the DFT code's usual PAW data, as the ground state did."}, "notes": ["The hyperfine field rests on the calculated magnetic order, leaves out its orbital and dipolar parts, which can be as large, and isn't given as a value. It has hardly been tested at this nucleus, and may be several times off.", "Spin–orbit coupling is left out, which can move the gradients at and beside Au. In our tests it moved some heavy elements' by next to nothing, and Bi's in Bi₂Se₃ by over half.", "The gradients are those of the magnetic state, whose order, uneven filling of the orbitals or slight distortion can give a site a gradient or an asymmetry that the structure's symmetry forbids.", "The line was fitted to shifts from −1.47 to +2.45 mm/s, so one outside that range may be further off.", "The remaining notes are on the crystal's structure and ground state.", "r²SCAN can give a metal moments that are too large, or that the real one lacks, and can choose the wrong order."], "caution": "The crystal's structure or ground state is in some doubt; see the notes after the results.", "values": {"sites": {"Au": {"isomer_shift_mm_per_s": null, "quadrupole_splitting_mm_per_s": -1.86, "Vzz_1e21_V_per_m2": -17.6, "asymmetry": 0, "Vzz_axis": "along c", "contact_hyperfine_field_T": null}}}, "structure": {"cell": {"a": 2.887, "c": 7.811}, "sites": [["Ti", "2g", 0, 0, 0.2566], ["Au", "1c", 0.5, 0.5, 0], ["Ga", "1d", 0.5, 0.5, 0.5]], "relaxed_in": "r²SCAN", "starting_structure": "a calculated one from the Alexandria database"}, "ground_state": {"method": "r²SCAN", "program": "dft", "energy_above_hull_meV_per_atom": 20, "magnetic_order": "antiferromagnetic", "kind_of_order_is_decided_in_this_method": false}, "notes_on_the_results": {"notes": ["The parameters are for atoms at rest. Velocities are for the γ ray of 77.3 keV. The splitting has the sign of eQVzz, for the ground level's tabulated quadrupole moment Q of +547 mb (Stone, IAEA, INDC(NDS)-0833, 2021).", "At Au the isomer shift comes out as +4.21 mm/s.", "At Au the calculation gives a contact hyperfine field of zero.", "By Löwdin's projections in the DFT code, Au's d orbitals hold 9.57 electrons, and dxy + dx²−y² − (dxz + dyz)/2 − dz² is +0.03, with z along the axis of Vzz. These counts move charge from anions to cations, so they compare only between sites with like neighbours, and to about 0.03 electron. A positive imbalance makes Vzz more positive, but uneven p orbitals, which aren't counted, often outweigh it.", "The isomer shift is against a source in Pt, from the density at the nucleus by a straight line that is fitted to the measured shifts of 12 sites. It misses those by nearly a fifth of their range, so the shift isn't given as a value.", "The remaining notes are on the crystal's structure and ground state.", "The magnetic order is undecided, since the lowest states are too close to rank with confidence."]}, "run_times": {"this_property": ["r²SCAN single point with electric field gradients (8 atoms, 3,136 k-points, spin-polarised): 72 s on 16 vCPUs (Intel Xeon).", "r²SCAN single point with electric field gradients on a coarser k-mesh as a check (8 atoms, 1,452 k-points, spin-polarised): 2.5 min on 4 vCPUs (Intel Xeon).", "r²SCAN single point (8 atoms, 1,536 k-points, spin-polarised): 32 s on 16 vCPUs (AMD EPYC).", "Together these used 38 vCPU-minutes."]}}